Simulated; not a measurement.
{"formula": "Zr2V3Al", "space_group": "R-3m", "property": "Bader charges", "method": {"name": "r²SCAN, with Bader's analysis of the density", "program": "our DFT code", "known_error": "In our tests on over 100 crystals, our DFT code's and VASP's mean charges of an element differed by 0.01 e in the median, and by about 0.3 e at most, in perchlorates, where our DFT code's match a calculation with all the electrons."}, "notes": ["A Bader charge is not an oxidation state: in a salt it's usually smaller, and in an alloy it also counts how the atoms share the space.", "Our own script averages the atoms' charges, and gives any maximum of the density on a bond between two like atoms of a non-metal or metalloid to those atoms.", "Electrons between the atoms, as in an electride, count as an atom's unless the density has a maximum there.", "The remaining notes are on the crystal's structure and ground state.", "r²SCAN can give a metal moments that are too large, or that the real one lacks, and can choose the wrong order."], "caution": "The crystal's structure or ground state is in some doubt; see the notes after the results.", "values": {"mean_charges_e": {"Zr": 1.04, "V": -0.39, "Al": -0.89}, "mean_basin_volumes_Å3": {"Zr": 17.0, "V": 17.2, "Al": 19.3}}, "structure": {"cell": {"a": 5.187, "c": 13.503}, "sites": [["Zr", "6c", 0, 0, 0.3779], ["V", "9d", 0.5, 0, 0.5], ["Al", "3a", 0, 0, 0]], "relaxed_in": "r²SCAN", "starting_structure": "a calculated one from the Alexandria database"}, "ground_state": {"method": "r²SCAN", "program": "our DFT code", "energy_above_hull_meV_per_atom": 64, "magnetic_order": "antiferromagnetic"}, "notes_on_the_results": {"notes": ["The remaining notes are on the crystal's structure and ground state.", "In its magnetic order, a distortion strains the crystal by up to 1.5% and shifts atoms by up to 0.09 Å, which is averaged out in the structure that is given."]}, "run_times": {"this_property": ["Our DFT code, r²SCAN single point with Bader charges (12 atoms, 512 k-points, spin-polarised): 72 s on 16 vCPUs (AMD EPYC)."]}}